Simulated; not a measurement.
{"material": "CrB₂ on Ga₂AsP(001)", "family": "semiconductors under one contact", "design": {"semiconductor": "Ga2AsP", "face": "(001)", "contact": "CrB2"}, "method": "Our DFT code. The contact is strained by up to 7% to fit the semiconductor's face, in up to eight orientations. For each, the learned potential PET-MAD searches where the two crystals end and how their outer atoms lie. Cells are ranked by its interface energy plus its energy for straining 1 nm of the contact. The lowest four, of those within 0.4 J/m² of the lowest, are relaxed in r²SCAN with PAW at 480 eV. Each alternates semiconductor and contact, with no vacuum and two interfaces, which are searched separately. Unless the face is polar, its barrier is the mean of the two. The electrostatic potential in the semiconductor's middle places the bulk's HSE06 band edges against r²SCAN's Fermi level, and the result is the mean over the cells. A cell's k-mesh is shifted to leave out the zone's centre and its other high-symmetry points, so that r²SCAN's narrow gap holds the Fermi level back less. VASP supplied the edges' small steps from the k-mesh to the true extrema, and the valence edge's rise by spin–orbit coupling.", "check_against_measurements": {"summary": "The calculated electron barriers were compared with 84 published values, for cleanly laid metals and a few silicides on 16 semiconductors, and their difference between two semiconductors under one contact was 0.42 eV off (root mean square), or 0.38 eV without two partly finished cases. Diamond, SiC, GaN and ZnO were then set aside, as their barriers had been 0.6 to 1.2 eV off in separate checks of changing the contact, and on the other eleven it was 0.30 eV off, against 0.58 eV for predicting none, with barriers that were 0.16 eV too low on average, and nearly 0.4 eV on ZnS, ZnTe and CdTe. The difference between two contacts on one III–V crystal was worse than predicting none, and so was that between two nitrides or other such compounds on Si or Ge. On Ge, counting a later comparison, six of the seven contacts that were calculated under 0.35 eV measure 0.49 to 0.60. The ordered alloys, InAs, GaSb, AlSb, AlP, BP, BAs, BeTe, CdSe, the polar faces of CdS, compound contacts on any of these but Si and Ge, hole barriers, interface energies and the effect of changing the face are unchecked.", "properties": {"electron barrier": {"bar": "missed, with an error in a change of 0.42 eV, against a bar of 0.40 and 1.50 for predicting no change, once two partly finished cases are counted", "least_change_taken_as_resolved": "0.45 eV"}}, "failed": {"a barrier's change between two contacts on one III–V crystal": "an error in a change of 0.22 eV, against a bar of 0.40 and 0.17 for predicting no change", "a barrier's change between two nitrides or other such compounds on Si or Ge": "an error in a change of 0.36 eV, against a bar of 0.40 and 0.26 for predicting no change"}}, "no_result": "3 of its 3 cells gave no result, as their electrons didn't reach self-consistency, their distances or energies were impossible, or their runs were lost.", "run_times": ["structure search with the learned potential PET-MAD, 8 runs (141 to 277 atoms): 521 to 1,411 s each on 16 vCPUs (AMD EPYC, Intel Xeon)."]}